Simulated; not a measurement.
{"formula": "Hf4TiC5", "space_group": "I4/m", "property": "shifts of the vibrations at Γ with pressure", "method": {"name": "harmonic modes at Γ, from force constants by perturbation theory in r²SCAN, in cells with 2% less and more volume, with the shape and atoms relaxed", "program": "The DFT code, with our own scripts for the modes and their slopes", "known_error": "In our only test on a metal, Sb, the slope was nearly twice the measured one, while in 14 insulators without moments, half of 62 measured slopes, all under 10 cm⁻¹ per GPa, were met within 0.4."}, "notes": ["A Grüneisen parameter is −d ln ν/d ln V, and a slope is that times the frequency over the bulk modulus, both at zero pressure and 0 K.", "In our tests, two codes' Grüneisen parameters differed by up to 0.15 for lines above 170 cm⁻¹, and mostly by up to 0.4 for those from 90 to 150, and none under 90 was compared. For a line near 90 cm⁻¹ that pressure softens fast, they were −5.9 and −4.4.", "In our tests on 20 non-magnetic metals in r²SCAN, 1.5 times the k-points along each axis changed the highest line's Grüneisen parameter by 3% or less in 18, and by 10 and 14% in the other two.", "The k-points can move a metal's low modes far: in our tests a denser mesh raised one by half in one metal, and made a large imaginary one real in another.", "The values leave out spin–orbit coupling."], "caution": "Some of these results are doubtful; see the notes after them.", "values": {"highest_mode_slope_cm-1_per_GPa": 3.3, "highest_mode_gruneisen_parameter": 1.21, "least_gruneisen_parameter_of_modes_from_50_cm-1": 1.18, "modes": [{"frequency_cm-1": 162, "symmetry": "Ag", "allowed_in": "Raman", "gruneisen_parameter": 1.7, "slope_cm-1_per_GPa": 1.1, "kinetic_energy_and_motion": "Hf 100%"}, {"frequency_cm-1": 164, "symmetry": "Bg", "allowed_in": "Raman", "gruneisen_parameter": 1.9, "slope_cm-1_per_GPa": 1.2, "kinetic_energy_and_motion": "Hf 100%"}, {"frequency_cm-1": 169, "symmetry": "Bu", "allowed_in": "neither Raman nor infrared", "gruneisen_parameter": 1.4, "slope_cm-1_per_GPa": 1.0, "kinetic_energy_and_motion": "Hf 100%"}, {"frequency_cm-1": 171, "symmetry": "Eg", "allowed_in": "Raman", "gruneisen_parameter": 1.38, "slope_cm-1_per_GPa": 1.0, "kinetic_energy_and_motion": "Hf 100%"}, {"frequency_cm-1": 178, "symmetry": "Eu", "allowed_in": "infrared", "gruneisen_parameter": 1.9, "slope_cm-1_per_GPa": 1.4, "kinetic_energy_and_motion": "Hf 94%"}, {"frequency_cm-1": 206, "symmetry": "Bg", "allowed_in": "Raman", "gruneisen_parameter": 1.48, "slope_cm-1_per_GPa": 1.2, "kinetic_energy_and_motion": "Hf 100%"}, {"frequency_cm-1": 207, "symmetry": "Ag", "allowed_in": "Raman", "gruneisen_parameter": 1.52, "slope_cm-1_per_GPa": 1.3, "kinetic_energy_and_motion": "Hf 100%"}, {"frequency_cm-1": 219, "symmetry": "Au", "allowed_in": "infrared", "gruneisen_parameter": 3.86, "slope_cm-1_per_GPa": 3.5, "kinetic_energy_and_motion": "Ti 89%; stretches Ti–C"}, {"frequency_cm-1": 278, "symmetry": "Eu", "allowed_in": "infrared", "gruneisen_parameter": 2.07, "slope_cm-1_per_GPa": 2.4, "kinetic_energy_and_motion": "Ti 85%"}, {"frequency_cm-1": 378, "symmetry": "Au", "allowed_in": "infrared", "gruneisen_parameter": 1.74, "slope_cm-1_per_GPa": 2.7, "kinetic_energy_and_motion": "C 92%; stretches Ti–C"}, {"frequency_cm-1": 415, "symmetry": "Eu", "allowed_in": "infrared", "gruneisen_parameter": 2.16, "slope_cm-1_per_GPa": 3.7, "kinetic_energy_and_motion": "C 93%; stretches Hf–C"}, {"frequency_cm-1": 526, "symmetry": "Bg", "allowed_in": "Raman", "gruneisen_parameter": 1.35, "slope_cm-1_per_GPa": 2.9, "kinetic_energy_and_motion": "C 100%"}, {"frequency_cm-1": 528, "symmetry": "Au", "allowed_in": "infrared", "gruneisen_parameter": 1.48, "slope_cm-1_per_GPa": 3.2, "kinetic_energy_and_motion": "C 95%; stretches Hf–C"}, {"frequency_cm-1": 570, "symmetry": "Bu", "allowed_in": "neither Raman nor infrared", "gruneisen_parameter": 1.45, "slope_cm-1_per_GPa": 3.4, "kinetic_energy_and_motion": "C 100%; stretches Hf–C"}, {"frequency_cm-1": 573, "symmetry": "Eg", "allowed_in": "Raman", "gruneisen_parameter": 1.44, "slope_cm-1_per_GPa": 3.4, "kinetic_energy_and_motion": "C 100%; stretches Hf–C"}, {"frequency_cm-1": 590, "symmetry": "Eu", "allowed_in": "infrared", "gruneisen_parameter": 1.29, "slope_cm-1_per_GPa": 3.1, "kinetic_energy_and_motion": "C 98%; stretches Hf–C"}, {"frequency_cm-1": 591, "symmetry": "Ag", "allowed_in": "Raman", "gruneisen_parameter": 1.29, "slope_cm-1_per_GPa": 3.1, "kinetic_energy_and_motion": "C 100%; stretches Hf–C"}, {"frequency_cm-1": 593, "symmetry": "Ag", "allowed_in": "Raman", "gruneisen_parameter": 1.25, "slope_cm-1_per_GPa": 3.0, "kinetic_energy_and_motion": "C 100%"}, {"frequency_cm-1": 652, "symmetry": "Bg", "allowed_in": "Raman", "gruneisen_parameter": 1.18, "slope_cm-1_per_GPa": 3.1, "kinetic_energy_and_motion": "C 100%; stretches Hf–C"}, {"frequency_cm-1": 661, "symmetry": "Eu", "allowed_in": "infrared", "gruneisen_parameter": 1.21, "slope_cm-1_per_GPa": 3.3, "kinetic_energy_and_motion": "C 100%; stretches Hf–C"}], "bulk_modulus_GPa": 245, "percent_change_of_axes_for_1_percent_of_volume": {"a": 0.33, "c": 0.34}}, "structure": {"cell": {"a": 7.248, "c": 4.592}, "sites": [["Hf", "8h", 0.2013, 0.3999, 0], ["Ti", "2a", 0, 0, 0], ["C", "2b", 0, 0, 0.5], ["C", "8h", 0.0987, 0.7049, 0]], "relaxed_in": "r²SCAN", "starting_structure": "a calculated one from the Alexandria database"}, "ground_state": {"method": "r²SCAN", "program": "dft", "energy_above_hull_meV_per_atom": 34, "magnetic_order": "none"}, "notes_on_the_results": {"notes": ["If it's really a metal, free electrons largely hide the infrared lines.", "A separate calculation of its harmonic spectrum, by frozen waves, found no imaginary mode at its own wavevectors."]}, "run_times": {"this_property": ["r²SCAN relaxation in a fixed cell, 5 runs (10 atoms, 768 k-points): from 15 s (1 step) to 33 s (3 steps) on 16 vCPUs (Intel Xeon), summing to 1.9 min.", "r²SCAN DFPT Γ-point phonons with their ground state, 3 runs (10 atoms, 768 k-points): 11 min each on 16 vCPUs (AMD EPYC), summing to 33 min.", "Together these used 9.3 vCPU-hours."]}}